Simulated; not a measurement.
{"formula": "YFeCuSi2", "space_group": "I-4m2", "property": "barrier to an atom's migration", "of": {"atom": "Si", "mechanism": "interstitial", "path": "the easiest"}, "method": {"name": "r²SCAN in a supercell, on paths from nudged elastic bands in the learned potential PET-OMat", "program": "The DFT code, with UPET 0.3.1 and ASE 3.30 for the paths", "known_error": ""}, "notes": ["The barrier is the least energy, above the lowest form of one isolated interstitial, at which the hops that were found join into an endless path. The energy to make the interstitial, its binding to other defects, and zero-point motion are left out.", "The supercell has 80 atoms and repeats every 11.3 Å, with the crystal's lattice held. The interstitial is neutral, since the crystal is a metal.", "The potential's own figures and the hops' lengths come from structures that the learned potential PET-OMat relaxed and DFT didn't. The potential was trained on PBE.", "DFT starts each form from the potential's structure, and can relax it into another, so two forms with one energy in DFT may have become the same.", "PET-OMat takes no spins as input, and learned mostly from parallel ones.", "The search follows a limited number of forms and hops, and can miss a lower path.", "Fixed settings of the search for hops, unless a run says otherwise: BFGS relaxes the defect's forms to 0.015 eV/Å or for 150 steps, whichever comes first. Each hop is first relaxed halfway along, in up to 5 of the roomiest ways past the atoms in between. Only hops that may bear on a barrier, and a few more, get a band, by one of those ways. Another way gets one only if its middle lies below that band's top, so a lower way can be missed. A band starts with 5 to 9 images between its ends, and has springs of 1 eV/Å² and the improved tangent. FIRE moves it to 0.3 eV/Å or for 25 steps, and then, with its top image climbing and looser limits for the others, to 0.04 eV/Å or for 80 steps. A band that passes a resting place is split there. A top image that hasn't settled is then moved on its own, by BFGS. A hop is given up if its ends relax to other places, if over 0.12 eV/Å is left on its top image, or if an atom jumps over 2.2 Å between images. In a larger cell BFGS relaxes each form and saddle to 0.01 eV/Å or for 110 steps, with a saddle kept from moving along its unstable mode, or along its band if none is found. It counts as lost there if its fastest atom's distance to one of its 4 nearest neighbours changes by over 0.3 Å. Any band still running 120 minutes into the search is stopped, and so is any relaxation at 180 minutes.", "Fixed settings of the denser bands in PET-OMat: up to 12 hops that still have no saddle, and may decide the easiest path or the barrier that was asked for, get such bands from two starts, and keep the lower. Those have 7 to 35 images between their ends, whatever number the run has set, and springs of 5 eV/Å². FIRE moves them whole for up to 250 steps, and only then do their top images climb, by BFGS. They are given up 220 minutes into the search, and in this potential the search's other two limits on time are 180 minutes longer than usual.", "Fixed settings of DFT's correction of a hop: it takes up to 10 quasi-Newton steps, which start from the potential's force constants and move no atom over 0.2 Å. They end once the next is predicted to change the energy by under 0.02 eV, or 0.06 after the last that is allowed, and that change is added. A saddle whose first forces reach 0.15 eV/Å (rms) is also tested by a step off it, if any step is left.", "The remaining notes are on the crystal's structure and ground state.", "r²SCAN puts the magnetic metals Cr, Fe and Co too low in energy beside many of their compounds, so one that has been made can seem unstable, most of all where that element is among its competing phases.", "r²SCAN can give a metal moments that are too large, or that the real one lacks, and can choose the wrong order."], "caution": "Some of these results are doubtful; see the notes after them.", "structure": {"cell": {"a": 3.986, "c": 9.792}, "sites": [["Y", "2a", 0, 0, 0], ["Fe", "2c", 0, 0.5, 0.25], ["Cu", "2d", 0, 0.5, 0.75], ["Si", "4e", 0, 0, 0.3764]], "relaxed_in": "r²SCAN", "starting_structure": "a calculated one from the Open Quantum Materials Database"}, "values": {"barrier_eV": 0.56, "path_crosses_the_crystal": "along a, or along a like direction in a separate row", "hops_calculated_in_DFT": [{"between": "form B and form B", "length_Å": 1.82, "direction": "along a", "saddle_above_the_lowest_form_eV": 0.37}, {"between": "form A and form B", "length_Å": 2.0, "saddle_above_the_lowest_form_eV": 0.56}, {"between": "form B and form B", "length_Å": 1.6, "saddle_above_the_lowest_form_eV": 0.61}, {"between": "form A and form A", "length_Å": 1.24, "saddle_above_the_lowest_form_eV": 0.91}, {"between": "form A and form A", "atoms_move_in_step": false, "atoms_move_by_Å": [2.53, 2.53], "saddle_above_the_lowest_form_eV": 0.91}, {"between": "form B and form C", "atoms_move_in_step": false, "atoms_move_by_Å": [2.48, 2.38], "saddle_above_the_lowest_form_eV": 0.92}, {"between": "form A and form B", "atoms_move_by_Å": [2.53, 2.48], "saddle_above_the_lowest_form_eV": 0.92}, {"between": "form A and form C", "atoms_move_by_Å": [2.38, 1.63], "saddle_above_the_lowest_form_eV": 0.92}, {"between": "form A and form C", "atoms_move_by_Å": [2.28, 1.63], "saddle_above_the_lowest_form_eV": 0.92}, {"between": "form B and form C", "atoms_move_by_Å": [2.48, 2.28], "saddle_above_the_lowest_form_eV": 0.92}, {"between": "form A and form C", "atoms_move_by_Å": [2.53, 2.28], "saddle_above_the_lowest_form_eV": 0.92}, {"between": "form C and form C", "length_Å": 2.82, "saddle_above_the_lowest_form_eV": 0.92}, {"between": "form A and form C", "atoms_move_in_step": false, "atoms_move_by_Å": [2.53, 2.38], "saddle_above_the_lowest_form_eV": 0.92}, {"between": "form A and form B", "length_Å": 1.47, "saddle_above_the_lowest_form_eV": 0.92}, {"between": "form A and form C", "atoms_move_by_Å": [2.28, 1.63], "saddle_above_the_lowest_form_eV": 0.92}, {"between": "form B and form C", "atoms_move_by_Å": [2.38, 1.73], "saddle_above_the_lowest_form_eV": 0.92}, {"between": "form B and form C", "atoms_move_by_Å": [2.48, 2.28], "saddle_above_the_lowest_form_eV": 0.92}, {"between": "form A and form C", "atoms_move_in_step": false, "atoms_move_by_Å": [2.53, 2.39], "saddle_above_the_lowest_form_eV": 0.92}, {"between": "form B and form C", "atoms_move_by_Å": [2.39, 1.73], "saddle_above_the_lowest_form_eV": 0.92}, {"between": "form B and form C", "atoms_move_by_Å": [2.28, 1.73], "saddle_above_the_lowest_form_eV": 0.92}, {"between": "form A and form A", "atoms_move_by_Å": [1.63, 1.63], "saddle_above_the_lowest_form_eV": 1.34}], "energy_above_the_lowest_form_eV": {"form A": 0.0, "form B": 0.02, "form C": 0.38}, "neighbours_of_the_moving_atom": {"at_the_limiting_saddle": "1 Cu at 2.09 Å, 2 Si at 2.22 to 2.35 Å and 1 Fe at 2.23 Å", "nearest_other_atom_there": "Si at 2.61 Å"}, "by_the_learned_potential_alone": {"barrier_without_size_correction_eV": 0.82, "energies_along_the_limiting_hop_without_size_correction_eV": [0.01, 0.13, 0.29, 0.4, 0.11, 0.61, 0.82, 0.44, 0.1], "limiting_hop_bows_by_Å": 1.2}}, "ground_state": {"method": "r²SCAN", "program": "dft", "energy_above_hull_meV_per_atom": 22, "magnetic_order": "antiferromagnetic"}, "notes_on_the_results": {"notes": ["As the potential relaxes it in this supercell, without DFT, the interstitial can rest in several forms. Form A is at (0.00, 0.28, 0.26), with 1 Fe at 2.05 Å, 3 Si at 2.19 to 2.54 Å and 2 Cu at 2.35 Å (1 atom of Fe has moved 1.2 Å). Form B, which is 0.10 eV higher, is at (0.23, 0.00, 0.23), with 1 Cu at 2.13 Å, 3 Si at 2.19 to 2.46 Å and 2 Fe at 2.22 Å (1 atom of Cu has moved 1.1 Å). Form C, which is 0.51 eV higher, is at (0.00, 0.50, 0.49), with 1 Fe at 2.25 Å, 4 Si at 2.43 Å, 1 Cu at 2.50 Å and 2 Y at 2.52 Å.", "The barrier isn't corrected for the strain between the defect and its periodic copies, which is often worth 0.1 eV. The potential's correction, from a cell of 320 atoms (15.9 Å), wasn't applied, since the potential misses r²SCAN's energy for a form or saddle here by over 0.2 eV. With the larger cell's energies, the potential's own barrier would go from 0.82 to 0.74 eV. No elastic band was run there, and its forms and saddles were only relaxed again, so one of them may have turned into another.", "In the potential, and before any correction for the cell's size, the limiting hop has a resting place on the way, 0.71 eV below the saddle.", "The supercell's net moment is 0.9 μB with the interstitial at rest, and 0.0 at the saddle. Each was started from one pattern of spins, and other states of the spins or orbitals, which weren't searched, could shift the barrier.", "On the potential's interstitial and saddle, r²SCAN found forces of 0.10 eV/Å (rms). Relaxing them in r²SCAN moved atoms by up to 0.18 Å. That took 1 step for the interstitial and 1 step for the saddle.", "Of 33 candidate hops, the potential has a finished band for 31. The search dropped 2 of the 33 beforehand, for lying over about 5 eV halfway or for sliding to another resting place. With no correction for the cell's size, it has the limiting hop's top at 0.82 eV. The lowest hops that this calculation left to the potential are one from form A to form C, of 2.45 Å along ⟨101⟩, with its top at 0.95 eV; one from form C to form C, in which 2 atoms move together, by 2.28 and 2.28 Å, at 1.17 eV; one from form A to form A, of 1.75 Å along a, at 1.17 eV by a path that bows 2.3 Å.", "By the potential alone, on structures that it relaxed and with its size corrections, joining hops into one network in the ab plane takes no more than its own easiest path.", "No barrier is given for all three directions, since parts of the hops' paths, joined where the Si rests on the way, seem to cross the crystal in all three directions at about 0.82 eV in the learned potential's smaller cell, against 0.94 by whole hops, and the search didn't follow that up.", "In the supercell the potential has 0.82 eV for the saddle that limits its own easiest path, and on the same structures, with no atom moved, a second potential, MACE-MPA-0, has 0.78 eV."]}, "run_times": {"this_property": ["The learned potential PET-OMat, relaxations and nudged elastic bands for an interstitial's hops, then single points of the smaller cell in MACE-MPA-0 (81 atoms, at least 31 paths, minima and saddles relaxed again with 321 atoms): 97 min on 16 vCPUs (Intel Xeon).", "The learned potential PET-OMat, finite-difference Hessian to precondition DFT's steps, 24 runs (81 atoms): 41 to 84 s each on 4 vCPUs, summing to 24 min.", "r²SCAN single point, 59 runs (81 atoms, 75 k-points, spin-polarised): 5.4 to 25 min each on 16 vCPUs, summing to 11 h.", "Together these used 202 vCPU-hours."]}}